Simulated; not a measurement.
{"formula": "Mo2Cr4Ga3C3", "space_group": "C2/c", "property": "relaxed structure and formation energy", "method": {"name": "r²SCAN", "program": "dft", "known_error": "On magnetic metals in our tests, it missed measured formation enthalpies by 0.08 eV per atom and volumes by 2% on average. Its competing phases and elements may have used any of our builds. Put on one zero, their energies agreed within 0.13 meV per atom in nine of ten, but about one magnetic run in fifty ended in another state."}, "notes": ["A learned potential took the relaxation's first steps, and DFT finished it. No distortion of lower symmetry was looked for, except any that an order of spins or orbitals brings, so the crystal may be unstable against one.", "The hull is built from a list of measured and predicted phases of these elements, in the same method. Most of those were relaxed by a learned potential and then loosely by DFT, which in a few left the potential's cell as it was.", "In our tests the cohesive energies of 22 transition metals missed by 0.4 eV per atom on average, and a compound carries its elements' errors in proportion.", "The states at the Fermi level are averaged over about 0.1 eV.", "A label such as Cr1 counts that element's sites, in the structure's order.", "The formation energy is relative to bcc Mo, antiferromagnetic bcc Cr, α-Ga and graphite.", "Our list of phases has no other structure of this formula, so none was compared.", "r²SCAN puts the magnetic metals Cr, Fe and Co too low in energy beside many of their compounds, so one that has been made can seem unstable, most of all where that element is among its competing phases. In our tests, the formation energies of CoSb, Co₂P, Zr₂Co, HfCo₂, FeGe, FeSi and Cr₃Si lay about 0.1 to 0.2 eV per atom above measured ones, but those of Pt's alloys with Cr or Fe (CrPt₃, FePt, FePt₃ and Fe₃Pt) lay about as far below.", "r²SCAN can give a metal moments that are too large, or that the real one lacks, and can choose the wrong order."], "structure": {"cell": {"a": 8.873, "b": 5.151, "c": 12.942, "beta": 103.14}, "sites": [["Mo", "8f", 0.0522, 0.0866, 0.9065], ["Cr", "8f", 0.1115, 0.4111, 0.0848], ["Cr", "8f", 0.2217, 0.4115, 0.4151], ["Ga", "4e", 0, 0.5504, 0.25], ["Ga", "8f", 0.1825, 0.0991, 0.2501], ["C", "4c", 0.25, 0.25, 0], ["C", "8f", 0.0852, 0.2547, 0.5002]], "relaxed_in": "r²SCAN", "before_relaxation": {"source": "a calculated one from the Open Quantum Materials Database", "space_group": "C2/c", "cell": {"a": 8.858, "b": 5.108, "c": 12.948, "beta": 103.09}, "sites": [["Mo", "8f", 0.0507, 0.0821, 0.905], ["Cr", "8f", 0.1102, 0.4137, 0.0816], ["Cr", "8f", 0.2247, 0.4179, 0.4184], ["Ga", "4e", 0, 0.5446, 0.25], ["Ga", "8f", 0.1864, 0.1029, 0.2502], ["C", "4c", 0.25, 0.25, 0], ["C", "8f", 0.0862, 0.2585, 0.5]]}}, "values": {"formation_energy_eV_per_atom": -0.11, "energy_above_hull_meV_per_atom": 19, "cohesive_energy_eV_per_atom": 4.82, "band_gap_eV": 0.0, "states_at_fermi_level_per_eV_per_atom": 0.52, "unenhanced_sommerfeld_coefficient_mJ_per_K2_per_mol_of_atoms": 1.22, "density_g_per_cm3": 7.44, "volume_Å3_per_atom": 12.0, "magnetic_order": "antiferromagnetic", "kind_of_order_is_decided_in_this_method": true, "net_moment_μB_per_formula_unit": 0.0, "dimensions_of_bonding": 3, "is_polar": false, "nearest_neighbours_Å": {"Cr–C": 1.98, "Mo–C": 2.07, "Cr–Ga": 2.63}, "neighbours": {"Mo": "3 C (1 at 2.07, 1 at 2.09 and 1 at 2.12 Å), 3 Ga (2 at 2.72 and 1 at 2.73 Å), 8 Cr at 2.80 to 2.98 Å and 1 Mo at 2.92 Å", "Cr1 and Cr2": "3 C at 1.98 to 2.05 Å, 3 Ga at 2.63 to 2.66 Å, 5 Cr at 2.71 to 2.97 Å and 4 Mo at 2.80 to 2.98 Å", "Ga1 and Ga2": "4 Cr at 2.63 to 2.66 Å, 2 Mo at 2.72 to 2.73 Å and 6 Ga (4 at 2.83 to 2.84 and 2 at 3.24 to 3.26 Å)", "C1 and C2": "4 Cr at 1.98 to 2.05 Å and 2 Mo at 2.07 to 2.12 Å [CCr₄Mo₂ octahedron, angles 86 to 96°]"}, "lowest_mixture_of_other_formulas": [{"formula": "MoC", "space_group": "P-6m2", "share_of_atoms": 0.333, "formation_energy_eV_per_atom": -0.159, "structure_is_from": "the Materials Project"}, {"formula": "CrGa", "space_group": "P4/mmm", "share_of_atoms": 0.333, "formation_energy_eV_per_atom": -0.126, "structure_is_by_analogy": true}, {"formula": "Cr2GaC", "space_group": "P6_3/mmc", "share_of_atoms": 0.333, "formation_energy_eV_per_atom": -0.105, "structure_is_from": "the Materials Project"}], "energy_above_that_mixture_meV_per_atom": 19}, "notes_on_the_results": {"notes": ["Through its 3 C, Mo shares edges with 1 Mo and 2 Cr, and corners with 1 Mo (Mo–C–Mo 180°) and 8 Cr. Through its 3 C, each Cr shares edges with 1 Mo and 2 Cr, and corners with 4 Mo and 5 Cr (Cr–C–Cr 94 to 180°). That count leaves out Ga."]}, "run_times": {"relaxation_and_ground_state": ["The learned potential PET-OMat, first guess at the structure, which DFT may not use (24 atoms): 8 s on 4 vCPUs (Intel Xeon).", "r²SCAN single point (24 atoms, 36 k-points, spin-polarised): 39 s on 4 vCPUs (Intel Xeon).", "r²SCAN single point, 60 runs: from 14 s (24 atoms, 192 k-points, light settings) to 5.7 min (24 atoms, 192 k-points, spin-polarised, light settings) on 16 vCPUs, summing to 98 min.", "r²SCAN relaxation, 8 runs (spin-polarised): from 45 s (24 atoms, 120 k-points, 7 steps) to 5.1 min (48 atoms, 72 k-points, 8 steps) on 16 vCPUs, summing to 19 min.", "r²SCAN single point, 3 runs (24 atoms, 192 k-points, spin-polarised, light settings): 1.9 to 4.5 min each on 16 vCPUs, summing to 9.2 min.", "r²SCAN single point, 2 runs (24 atoms, 192 k-points, spin-polarised, light settings): 8.2 to 14 min each on 32 vCPUs.", "r²SCAN single point, with its SCF unconverged (24 atoms, 192 k-points, spin-polarised, light settings): 16 min on 16 vCPUs (AMD EPYC).", "r²SCAN single point with band energies (48 atoms, 200 k-points, bands at 132 k-points, spin-polarised): 3.3 min on 16 vCPUs (AMD EPYC).", "Together these used 51 vCPU-hours."]}}